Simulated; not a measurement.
{"material": "amorphous Tm₀.₆Ta₀.₄O₁.₉ on GaN", "family": "amorphous insulators on GaN and silicon carbide", "design": {"channel": "GaN", "host": "Tm", "guest": "Ta", "share": 0.4, "nitrogen": 0}, "what": "one periodic stack of amorphous Tm₀.₆Ta₀.₄O₁.₉ and GaN(0001), with two interfaces", "formula": "Ga120Ta14Tm22H18N120O77", "method": "Quenched from the melt with the learned potential PET-MAD, and partly relaxed in r²SCAN (our DFT code) with the channel's inner planes held. The barriers use this stack's line-up, HSE06 edges for the channel, and dielectric-dependent PBE0 edges for the vibrating glass. The channel is two mirrored halves, whose backs are capped with hydrogen and face each other across a gap.", "check_against_measurements": {"summary": "Barriers for holes were compared with 18 photoemission values from three groups, mostly of simple oxides on GaN. A change of insulator within one group's values was 0.63 eV off, against 1.03 eV for predicting no change, but among the metal oxides alone it was hardly better than predicting no change. Barriers for electrons failed the same check (1.6 eV off, no better than no change), and oxynitrides, the interface's own dipole and the other properties are unchecked.", "properties": {"barrier for holes": {"bar": "missed, with an error in a change of 0.63 eV, where 0.5 was allowed and predicting no change gives 1.03", "least_change_taken_as_resolved": "0.65 eV"}}, "failed": {"barrier for electrons": "an error in a change of 1.63 eV, against a bar of 0.50 and 1.60 for predicting no change"}}, "known_limit": "Against 12 measured cases on GaN and SiC, ten of this method's conduction edges were within about 0.8 eV, as often high as low. MgO's was about 3 eV too low, and that of an oxide of Al and Ti 1.5 eV too high. So a change in the barrier for electrons between insulators was no better than predicting none. Where our DFT code holds a lanthanide's 4f shell in the core, it uses pslibrary's PAW files with an added f projector. That projector was set by agreement with VASP, so a repeat in VASP isn't wholly independent.", "caveats": ["The learned potential treated Tm as Lu. DFT has Tm with its 4f shell in the core, so the edges leave out any 4f levels.", "By our own rule, a cell is partly crystallised if its cations' strongest Bragg peak is over half a perfect crystal's. Glassy ones have 0.15 to 0.4 of it, and some lie between.", "The hybrid's gaps of these glasses can miss those of real films by about 2 eV either way. Silica's is 9.9 eV against a measured 8.9 (Afanas'ev and Stesmans, 2000), and MgO's barriers on GaN are 2.3 eV for holes and 0.1 for electrons, against a measured 1.2 and 2.8 (Supardan and colleagues, 2019)."], "quench_ps": 14.1, "partly_crystallised": false, "strongest_bragg_peak_of_the_cations": 0.3, "barriers_ev": {"electrons": 1.387, "holes": 1.318}, "r2scan_gap_at_one_k_point_ev": 2.3, "largest_force_left_ev_angstrom": 0.075, "structure_from_learned_potential": {"lattice_angstrom": [[9.567, 5.524, 0.0], [-9.567, 5.524, 0.0], [0.0, 0.0, 44.554]], "sites_fractional": [["Ga", 0.9971, 0.5073, 0.6275], ["Ga", 0.1691, 0.8382, 0.6283], ["Ga", 0.9995, 0.0028, 0.629], ["Ga", 0.1653, 0.3365, 0.6296], ["Ga", 0.329, 0.6655, 0.6304], ["Ga", 0.3348, 0.1751, 0.6313], ["Ga", 0.5023, 0.5039, 0.6291], ["Ga", 0.668, 0.8377, 0.6295], ["Ga", 0.5009, 0.0035, 0.6298], ["Ga", 0.6662, 0.336, 0.628], ["Ga", 0.833, 0.6712, 0.6302], ["Ga", 0.8349, 0.1707, 0.6288], ["N", 0.1661, 0.6708, 0.6142], ["N", 0.3348, 0.0077, 0.6164], ["N", 0.167, 0.1693, 0.6158], ["N", 0.3344, 0.5012, 0.6156], ["N", 0.499, 0.8344, 0.6159], ["N", 0.4997, 0.3362, 0.6148], ["N", 0.668, 0.6714, 0.6154], ["N", 0.8335, 0.0041, 0.6147], ["N", 0.6681, 0.1697, 0.6151], ["N", 0.829, 0.5043, 0.6146], ["N", 0.0, 0.8365, 0.6154], ["N", 0.9988, 0.339, 0.6152], ["Ga", 0.1672, 0.6673, 0.5709], ["Ga", 0.3339, 0.0016, 0.5718], ["Ga", 0.1672, 0.167, 0.5717], ["Ga", 0.3336, 0.5003, 0.5717], ["Ga", 0.4998, 0.8331, 0.5719], ["Ga", 0.4995, 0.3334, 0.5713], ["Ga", 0.6671, 0.6673, 0.5715], ["Ga", 0.8332, 0.0003, 0.5712], ["Ga", 0.6669, 0.1667, 0.5713], ["Ga", 0.8326, 0.5007, 0.5709], ["Ga", 0.9997, 0.8335, 0.5714], ["Ga", 0.9999, 0.3338, 0.5713], ["N", 0.0, 0.5, 0.5571], ["N", 0.1667, 0.8333, 0.5571], ["N", 0.0, 0.0, 0.5571], ["N", 0.1667, 0.3333, 0.5571], ["N", 0.3333, 0.6667, 0.5571], ["N", 0.3333, 0.1667, 0.5571], ["N", 0.5, 0.5, 0.5571], ["N", 0.6667, 0.8333, 0.5571], ["N", 0.5, 0.0, 0.5571], ["N", 0.6667, 0.3333, 0.5571], ["N", 0.8333, 0.6667, 0.5571], ["N", 0.8333, 0.1667, 0.5571], ["Ga", 0.0, 0.5, 0.5132], ["Ga", 0.1667, 0.8333, 0.5132], ["Ga", 0.0, 0.0, 0.5132], ["Ga", 0.1667, 0.3333, 0.5132], ["Ga", 0.3333, 0.6667, 0.5132], ["Ga", 0.3333, 0.1667, 0.5132], ["Ga", 0.5, 0.5, 0.5132], ["Ga", 0.6667, 0.8333, 0.5132], ["Ga", 0.5, 0.0, 0.5132], ["Ga", 0.6667, 0.3333, 0.5132], ["Ga", 0.8333, 0.6667, 0.5132], ["Ga", 0.8333, 0.1667, 0.5132], ["N", 0.1667, 0.6667, 0.4988], ["N", 0.3333, 1.0, 0.4988], ["N", 0.1667, 0.1667, 0.4988], ["N", 0.3333, 0.5, 0.4988], ["N", 0.5, 0.8333, 0.4988], ["N", 0.5, 0.3333, 0.4988], ["N", 0.6667, 0.6667, 0.4988], ["N", 0.8333, 1.0, 0.4988], ["N", 0.6667, 0.1667, 0.4988], ["N", 0.8333, 0.5, 0.4988], ["N", 0.0, 0.8333, 0.4988], ["N", 1.0, 0.3333, 0.4988], ["Ga", 0.1667, 0.6667, 0.4549], ["Ga", 0.3333, 1.0, 0.4549], ["Ga", 0.1667, 0.1667, 0.4549], ["Ga", 0.3333, 0.5, 0.4549], ["Ga", 0.5, 0.8333, 0.4549], ["Ga", 0.5, 0.3333, 0.4549], ["Ga", 0.6667, 0.6667, 0.4549], ["Ga", 0.8333, 1.0, 0.4549], ["Ga", 0.6667, 0.1667, 0.4549], ["Ga", 0.8333, 0.5, 0.4549], ["Ga", 0.0, 0.8333, 0.4549], ["Ga", 1.0, 0.3333, 0.4549], ["N", 0.0, 0.5, 0.4405], ["N", 0.1667, 0.8333, 0.4405], ["N", 0.0, 0.0, 0.4405], ["N", 0.1667, 0.3333, 0.4405], ["N", 0.3333, 0.6667, 0.4405], ["N", 0.3333, 0.1667, 0.4405], ["N", 0.5, 0.5, 0.4405], ["N", 0.6667, 0.8333, 0.4405], ["N", 0.5, 0.0, 0.4405], ["N", 0.6667, 0.3333, 0.4405], ["N", 0.8333, 0.6667, 0.4405], ["N", 0.8333, 0.1667, 0.4405], ["Ga", 0.0, 0.5, 0.3966], ["Ga", 0.1667, 0.8333, 0.3966], ["Ga", 0.0, 0.0, 0.3966], ["Ga", 0.1667, 0.3333, 0.3966], ["Ga", 0.3333, 0.6667, 0.3966], ["Ga", 0.3333, 0.1667, 0.3966], ["Ga", 0.5, 0.5, 0.3966], ["Ga", 0.6667, 0.8333, 0.3966], ["Ga", 0.5, 0.0, 0.3966], ["Ga", 0.6667, 0.3333, 0.3966], ["Ga", 0.8333, 0.6667, 0.3966], ["Ga", 0.8333, 0.1667, 0.3966], ["N", 0.1667, 0.6667, 0.3822], ["N", 0.3333, 1.0, 0.3822], ["N", 0.1667, 0.1667, 0.3822], ["N", 0.3333, 0.5, 0.3822], ["N", 0.5, 0.8333, 0.3822], ["N", 0.5, 0.3333, 0.3822], ["N", 0.6667, 0.6667, 0.3822], ["N", 0.8333, 1.0, 0.3822], ["N", 0.6667, 0.1667, 0.3822], ["N", 0.8333, 0.5, 0.3822], ["N", 0.0, 0.8333, 0.3822], ["N", 1.0, 0.3333, 0.3822], ["H", 0.3333, 1.0, 0.3593], ["H", 0.1667, 0.1667, 0.3593], ["H", 0.3333, 0.5, 0.3593], ["H", 0.5, 0.8333, 0.3593], ["H", 0.6667, 0.6667, 0.3593], ["H", 0.6667, 0.1667, 0.3593], ["H", 0.8333, 0.5, 0.3593], ["H", 0.0, 0.8333, 0.3593], ["H", 1.0, 0.3333, 0.3593], ["Ga", 0.999, 0.5005, 0.0025], ["Ga", 0.1702, 0.8323, 0.0005], ["Ga", 0.0071, 0.0003, 0.0], ["Ga", 0.1704, 0.3323, 0.0004], ["Ga", 0.3363, 0.6649, 0.0011], ["Ga", 0.3353, 0.1662, 0.9992], ["Ga", 0.5061, 0.496, 0.0002], ["Ga", 0.6713, 0.8336, 0.0], ["Ga", 0.4984, 0.9956, 0.0001], ["Ga", 0.6707, 0.3252, 0.9982], ["Ga", 0.8347, 0.6665, 0.9999], ["Ga", 0.8356, 0.1614, 0.9993], ["N", 0.1698, 0.6654, 0.015], ["N", 0.3346, 0.9999, 0.0141], ["N", 0.1709, 0.1674, 0.0149], ["N", 0.3379, 0.4984, 0.0139], ["N", 0.5031, 0.8322, 0.0146], ["N", 0.505, 0.3291, 0.0139], ["N", 0.6685, 0.6658, 0.0146], ["N", 0.8386, 0.9989, 0.0143], ["N", 0.6684, 0.1597, 0.014], ["N", 0.8294, 0.4965, 0.0144], ["N", 0.0042, 0.8323, 0.0147], ["N", 0.0009, 0.3315, 0.014], ["Ga", 0.1673, 0.6669, 0.0587], ["Ga", 0.3336, 0.0004, 0.0581], ["Ga", 0.1674, 0.1666, 0.0583], ["Ga", 0.3342, 0.4997, 0.0581], ["Ga", 0.5009, 0.8336, 0.0583], ["Ga", 0.5009, 0.3326, 0.0578], ["Ga", 0.667, 0.6666, 0.0582], ["Ga", 0.8341, 0.0, 0.0581], ["Ga", 0.6671, 0.1661, 0.0579], ["Ga", 0.8317, 0.4993, 0.0582], ["Ga", 0.0005, 0.8333, 0.0582], ["Ga", 0.9999, 0.3325, 0.0581], ["N", 0.0, 0.5, 0.0727], ["N", 0.1667, 0.8333, 0.0727], ["N", 0.0, 0.0, 0.0727], ["N", 0.1667, 0.3333, 0.0727], ["N", 0.3333, 0.6667, 0.0727], ["N", 0.3333, 0.1667, 0.0727], ["N", 0.5, 0.5, 0.0727], ["N", 0.6667, 0.8333, 0.0727], ["N", 0.5, 0.0, 0.0727], ["N", 0.6667, 0.3333, 0.0727], ["N", 0.8333, 0.6667, 0.0727], ["N", 0.8333, 0.1667, 0.0727], ["Ga", 0.0, 0.5, 0.1166], ["Ga", 0.1667, 0.8333, 0.1166], ["Ga", 0.0, 0.0, 0.1166], ["Ga", 0.1667, 0.3333, 0.1166], ["Ga", 0.3333, 0.6667, 0.1166], ["Ga", 0.3333, 0.1667, 0.1166], ["Ga", 0.5, 0.5, 0.1166], ["Ga", 0.6667, 0.8333, 0.1166], ["Ga", 0.5, 0.0, 0.1166], ["Ga", 0.6667, 0.3333, 0.1166], ["Ga", 0.8333, 0.6667, 0.1166], ["Ga", 0.8333, 0.1667, 0.1166], ["N", 0.1667, 0.6667, 0.131], ["N", 0.3333, 1.0, 0.131], ["N", 0.1667, 0.1667, 0.131], ["N", 0.3333, 0.5, 0.131], ["N", 0.5, 0.8333, 0.131], ["N", 0.5, 0.3333, 0.131], ["N", 0.6667, 0.6667, 0.131], ["N", 0.8333, 1.0, 0.131], ["N", 0.6667, 0.1667, 0.131], ["N", 0.8333, 0.5, 0.131], ["N", 0.0, 0.8333, 0.131], ["N", 1.0, 0.3333, 0.131], ["Ga", 0.1667, 0.6667, 0.1749], ["Ga", 0.3333, 1.0, 0.1749], ["Ga", 0.1667, 0.1667, 0.1749], ["Ga", 0.3333, 0.5, 0.1749], ["Ga", 0.5, 0.8333, 0.1749], ["Ga", 0.5, 0.3333, 0.1749], ["Ga", 0.6667, 0.6667, 0.1749], ["Ga", 0.8333, 1.0, 0.1749], ["Ga", 0.6667, 0.1667, 0.1749], ["Ga", 0.8333, 0.5, 0.1749], ["Ga", 0.0, 0.8333, 0.1749], ["Ga", 1.0, 0.3333, 0.1749], ["N", 0.0, 0.5, 0.1892], ["N", 0.1667, 0.8333, 0.1892], ["N", 0.0, 0.0, 0.1892], ["N", 0.1667, 0.3333, 0.1892], ["N", 0.3333, 0.6667, 0.1892], ["N", 0.3333, 0.1667, 0.1892], ["N", 0.5, 0.5, 0.1892], ["N", 0.6667, 0.8333, 0.1892], ["N", 0.5, 0.0, 0.1892], ["N", 0.6667, 0.3333, 0.1892], ["N", 0.8333, 0.6667, 0.1892], ["N", 0.8333, 0.1667, 0.1892], ["Ga", 0.0, 0.5, 0.2332], ["Ga", 0.1667, 0.8333, 0.2332], ["Ga", 0.0, 0.0, 0.2332], ["Ga", 0.1667, 0.3333, 0.2332], ["Ga", 0.3333, 0.6667, 0.2332], ["Ga", 0.3333, 0.1667, 0.2332], ["Ga", 0.5, 0.5, 0.2332], ["Ga", 0.6667, 0.8333, 0.2332], ["Ga", 0.5, 0.0, 0.2332], ["Ga", 0.6667, 0.3333, 0.2332], ["Ga", 0.8333, 0.6667, 0.2332], ["Ga", 0.8333, 0.1667, 0.2332], ["N", 0.1667, 0.6667, 0.2475], ["N", 0.3333, 1.0, 0.2475], ["N", 0.1667, 0.1667, 0.2475], ["N", 0.3333, 0.5, 0.2475], ["N", 0.5, 0.8333, 0.2475], ["N", 0.5, 0.3333, 0.2475], ["N", 0.6667, 0.6667, 0.2475], ["N", 0.8333, 1.0, 0.2475], ["N", 0.6667, 0.1667, 0.2475], ["N", 0.8333, 0.5, 0.2475], ["N", 0.0, 0.8333, 0.2475], ["N", 1.0, 0.3333, 0.2475], ["H", 0.3333, 1.0, 0.2704], ["H", 0.1667, 0.1667, 0.2704], ["H", 0.3333, 0.5, 0.2704], ["H", 0.5, 0.8333, 0.2704], ["H", 0.6667, 0.6667, 0.2704], ["H", 0.6667, 0.1667, 0.2704], ["H", 0.8333, 0.5, 0.2704], ["H", 0.0, 0.8333, 0.2704], ["H", 1.0, 0.3333, 0.2704], ["Tm", 0.0096, 0.6716, 0.9341], ["Tm", 0.229, 0.5325, 0.8755], ["O", 0.9759, 0.5246, 0.6686], ["O", 0.0013, 0.7741, 0.7293], ["Tm", 0.6544, 0.0863, 0.9295], ["O", 0.3053, 0.6572, 0.6703], ["O", 0.8081, 0.8695, 0.7263], ["O", 0.2091, 0.4347, 0.7286], ["Tm", 0.5214, 0.3238, 0.9345], ["Tm", 0.0154, 0.9637, 0.7518], ["Tm", 0.7917, 0.6554, 0.8704], ["O", 0.4804, 0.007, 0.7846], ["O", 0.7841, 0.8234, 0.8436], ["Ta", 0.8579, 0.2952, 0.7689], ["Ta", 0.5262, 0.3554, 0.6958], ["O", 0.9919, 0.1289, 0.7227], ["O", 0.6494, 0.3215, 0.67], ["O", 0.6335, 0.4369, 0.8908], ["Tm", 0.6654, 0.1698, 0.6992], ["O", 0.6793, 0.732, 0.9012], ["O", 0.4974, 0.7021, 0.7227], ["O", 0.476, 0.9721, 0.9581], ["O", 0.9857, 0.1428, 0.8416], ["O", 0.0886, 0.3166, 0.8987], ["Ta", 0.8458, 0.0149, 0.695], ["O", 0.4955, 0.263, 0.8464], ["O", 0.6813, 0.8342, 0.9587], ["O", 0.4917, 0.8332, 0.9106], ["O", 0.5115, 0.204, 0.725], ["O", 0.0719, 0.4851, 0.8433], ["O", 0.9844, 0.5042, 0.9613], ["O", 0.7008, 0.2117, 0.839], ["Tm", 0.2066, 0.2477, 0.7052], ["O", 0.1596, 0.8358, 0.6705], ["O", 0.7374, 0.029, 0.8863], ["O", 0.0894, 0.093, 0.7907], ["O", 0.8338, 0.1648, 0.6719], ["O", 0.943, 0.5244, 0.7835], ["O", 0.9448, 0.7603, 0.9016], ["Tm", 0.0039, 0.9496, 0.8271], ["O", 0.8427, 0.8441, 0.7859], ["Tm", 0.426, 0.8242, 0.6975], ["Ta", 0.3339, 0.8126, 0.9324], ["Ta", 0.9323, 0.1541, 0.8799], ["O", 0.3524, 0.2259, 0.6728], ["O", 0.1932, 0.0255, 0.8536], ["O", 0.336, 0.1818, 0.9578], ["Tm", 0.6737, 0.6773, 0.7023], ["O", 0.9556, 0.7307, 0.8331], ["O", 0.6866, 0.2938, 0.784], ["O", 0.1447, 0.3336, 0.6701], ["Tm", 0.3881, 0.8083, 0.8141], ["O", 0.7789, 0.1057, 0.773], ["O", 0.6925, 0.8451, 0.6712], ["Ta", 0.5392, 0.1631, 0.8108], ["O", 0.9857, 0.0443, 0.9006], ["O", 0.0335, 0.347, 0.7825], ["O", 0.2842, 0.376, 0.8473], ["Tm", 0.1721, 0.1766, 0.9317], ["O", 0.3027, 0.9338, 0.9028], ["Ta", 0.4447, 0.4125, 0.8673], ["Tm", 0.1355, 0.7117, 0.7605], ["O", 0.8402, 0.4897, 0.8565], ["O", 0.5567, 0.1698, 0.8987], ["O", 0.1601, 0.3287, 0.9587], ["O", 0.5831, 0.8084, 0.8063], ["O", 0.4319, 0.0045, 0.8412], ["O", 0.1835, 0.9213, 0.7744], ["Tm", 0.5183, 0.6578, 0.9354], ["O", 0.8625, 0.319, 0.727], ["O", 0.354, 0.4255, 0.7822], ["O", 0.1832, 0.6435, 0.9116], ["O", 0.106, 0.6197, 0.7175], ["O", 0.4215, 0.2049, 0.7854], ["O", 0.1702, 0.722, 0.8106], ["Tm", 0.0545, 0.4254, 0.6977], ["O", 0.2251, 0.0891, 0.7304], ["O", 0.858, 0.6923, 0.9593], ["O", 0.3894, 0.711, 0.8542], ["O", 0.403, 0.501, 0.8984], ["Ta", 0.3434, 0.0468, 0.7524], ["O", 0.6608, 0.2837, 0.9572], ["Tm", 0.6043, 0.8173, 0.8685], ["O", 0.3534, 0.6798, 0.9592], ["Ta", 0.3535, 0.0705, 0.8733], ["O", 0.1874, 0.8166, 0.9587], ["O", 0.85, 0.6847, 0.6728], ["O", 0.6935, 0.5377, 0.8027], ["Ta", 0.7085, 0.313, 0.8733], ["O", 0.3195, 0.6715, 0.7703], ["Ta", 0.016, 0.6985, 0.6924], ["Tm", 0.5677, 0.4203, 0.7661], ["O", 0.6657, 0.9931, 0.7171], ["O", 0.0273, 0.0098, 0.959], ["Ta", 0.6859, 0.7012, 0.8067], ["O", 0.3495, 0.2303, 0.8956], ["O", 0.5413, 0.5089, 0.6704], ["O", 0.5695, 0.581, 0.8467], ["O", 0.5234, 0.493, 0.9587], ["Ta", 0.9934, 0.5825, 0.8237], ["Tm", 0.9993, 0.3517, 0.9391], ["Tm", 0.6653, 0.8895, 0.7586], ["O", 0.337, 0.8943, 0.7321], ["Ta", 0.3692, 0.5506, 0.7513], ["O", 0.4144, 0.3927, 0.7255], ["Tm", 0.8588, 0.8556, 0.932], ["Tm", 0.1586, 0.2912, 0.8065], ["O", 0.5102, 0.0081, 0.6707], ["O", 0.8387, 0.2898, 0.8979], ["O", 0.6762, 0.4933, 0.7213], ["O", 0.9841, 0.0119, 0.6703], ["O", 0.5883, 0.6397, 0.766], ["O", 0.8389, 0.1618, 0.9567]]}, "structure_after_r2scan": {"lattice_angstrom": [[9.567, 5.524, 0.0], [-9.567, 5.524, 0.0], [0.0, 0.0, 44.554]], "sites_fractional": [["Ga", 0.9972, 0.5057, 0.6275], ["Ga", 0.1683, 0.8367, 0.6287], ["Ga", 0.9992, 0.0024, 0.6294], ["Ga", 0.1653, 0.3361, 0.6298], ["Ga", 0.3293, 0.665, 0.6302], ["Ga", 0.3342, 0.1743, 0.6312], ["Ga", 0.5022, 0.5032, 0.6294], ["Ga", 0.6678, 0.8367, 0.6299], ["Ga", 0.5005, 0.0021, 0.6299], ["Ga", 0.6658, 0.3349, 0.6283], ["Ga", 0.8327, 0.6698, 0.6303], ["Ga", 0.8348, 0.1702, 0.6294], ["N", 0.1656, 0.67, 0.6142], ["N", 0.3341, 0.0064, 0.6165], ["N", 0.1666, 0.1686, 0.6158], ["N", 0.3346, 0.5003, 0.6156], ["N", 0.4998, 0.8341, 0.6157], ["N", 0.4998, 0.3356, 0.6149], ["N", 0.6682, 0.6707, 0.6155], ["N", 0.8333, 0.0038, 0.6151], ["N", 0.6681, 0.169, 0.6153], ["N", 0.8287, 0.5032, 0.6146], ["N", 0.9997, 0.8359, 0.6156], ["N", 0.9984, 0.3377, 0.6152], ["Ga", 0.1671, 0.6673, 0.5711], ["Ga", 0.3337, 0.0014, 0.572], ["Ga", 0.167, 0.1669, 0.5719], ["Ga", 0.3337, 0.5001, 0.5718], ["Ga", 0.5, 0.8332, 0.572], ["Ga", 0.4995, 0.3335, 0.5714], ["Ga", 0.6671, 0.6673, 0.5717], ["Ga", 0.8331, 0.0004, 0.5715], ["Ga", 0.667, 0.1667, 0.5715], ["Ga", 0.8324, 0.5006, 0.5711], ["Ga", 0.9997, 0.8335, 0.5716], ["Ga", 0.9997, 0.3336, 0.5714], ["N", 0.0, 0.5, 0.5571], ["N", 0.1667, 0.8333, 0.5571], ["N", 0.0, 0.0, 0.5571], ["N", 0.1667, 0.3333, 0.5571], ["N", 0.3333, 0.6667, 0.5571], ["N", 0.3333, 0.1667, 0.5571], ["N", 0.5, 0.5, 0.5571], ["N", 0.6667, 0.8333, 0.5571], ["N", 0.5, 0.0, 0.5571], ["N", 0.6667, 0.3333, 0.5571], ["N", 0.8333, 0.6667, 0.5571], ["N", 0.8333, 0.1667, 0.5571], ["Ga", 0.0, 0.5, 0.5132], ["Ga", 0.1667, 0.8333, 0.5132], ["Ga", 0.0, 0.0, 0.5132], ["Ga", 0.1667, 0.3333, 0.5132], ["Ga", 0.3333, 0.6667, 0.5132], ["Ga", 0.3333, 0.1667, 0.5132], ["Ga", 0.5, 0.5, 0.5132], ["Ga", 0.6667, 0.8333, 0.5132], ["Ga", 0.5, 0.0, 0.5132], ["Ga", 0.6667, 0.3333, 0.5132], ["Ga", 0.8333, 0.6667, 0.5132], ["Ga", 0.8333, 0.1667, 0.5132], ["N", 0.1667, 0.6667, 0.4988], ["N", 0.3333, 1.0, 0.4988], ["N", 0.1667, 0.1667, 0.4988], ["N", 0.3333, 0.5, 0.4988], ["N", 0.5, 0.8333, 0.4988], ["N", 0.5, 0.3333, 0.4988], ["N", 0.6667, 0.6667, 0.4988], ["N", 0.8333, 1.0, 0.4988], ["N", 0.6667, 0.1667, 0.4988], ["N", 0.8333, 0.5, 0.4988], ["N", 0.0, 0.8333, 0.4988], ["N", 1.0, 0.3333, 0.4988], ["Ga", 0.1667, 0.6667, 0.4549], ["Ga", 0.3333, 1.0, 0.4549], ["Ga", 0.1667, 0.1667, 0.4549], ["Ga", 0.3333, 0.5, 0.4549], ["Ga", 0.5, 0.8333, 0.4549], ["Ga", 0.5, 0.3333, 0.4549], ["Ga", 0.6667, 0.6667, 0.4549], ["Ga", 0.8333, 1.0, 0.4549], ["Ga", 0.6667, 0.1667, 0.4549], ["Ga", 0.8333, 0.5, 0.4549], ["Ga", 0.0, 0.8333, 0.4549], ["Ga", 1.0, 0.3333, 0.4549], ["N", 0.0, 0.5, 0.4405], ["N", 0.1667, 0.8333, 0.4405], ["N", 0.0, 0.0, 0.4405], ["N", 0.1667, 0.3333, 0.4405], ["N", 0.3333, 0.6667, 0.4405], ["N", 0.3333, 0.1667, 0.4405], ["N", 0.5, 0.5, 0.4405], ["N", 0.6667, 0.8333, 0.4405], ["N", 0.5, 0.0, 0.4405], ["N", 0.6667, 0.3333, 0.4405], ["N", 0.8333, 0.6667, 0.4405], ["N", 0.8333, 0.1667, 0.4405], ["Ga", 0.0, 0.5, 0.3966], ["Ga", 0.1667, 0.8333, 0.3966], ["Ga", 0.0, 0.0, 0.3966], ["Ga", 0.1667, 0.3333, 0.3966], ["Ga", 0.3333, 0.6667, 0.3966], ["Ga", 0.3333, 0.1667, 0.3966], ["Ga", 0.5, 0.5, 0.3966], ["Ga", 0.6667, 0.8333, 0.3966], ["Ga", 0.5, 0.0, 0.3966], ["Ga", 0.6667, 0.3333, 0.3966], ["Ga", 0.8333, 0.6667, 0.3966], ["Ga", 0.8333, 0.1667, 0.3966], ["N", 0.1667, 0.6667, 0.3822], ["N", 0.3333, 1.0, 0.3822], ["N", 0.1667, 0.1667, 0.3822], ["N", 0.3333, 0.5, 0.3822], ["N", 0.5, 0.8333, 0.3822], ["N", 0.5, 0.3333, 0.3822], ["N", 0.6667, 0.6667, 0.3822], ["N", 0.8333, 1.0, 0.3822], ["N", 0.6667, 0.1667, 0.3822], ["N", 0.8333, 0.5, 0.3822], ["N", 0.0, 0.8333, 0.3822], ["N", 1.0, 0.3333, 0.3822], ["H", 0.3333, 1.0, 0.3593], ["H", 0.1667, 0.1667, 0.3593], ["H", 0.3333, 0.5, 0.3593], ["H", 0.5, 0.8333, 0.3593], ["H", 0.6667, 0.6667, 0.3593], ["H", 0.6667, 0.1667, 0.3593], ["H", 0.8333, 0.5, 0.3593], ["H", 0.0, 0.8333, 0.3593], ["H", 1.0, 0.3333, 0.3593], ["Ga", 0.997, 0.5005, 0.0026], ["Ga", 0.1686, 0.832, 0.0007], ["Ga", 0.0053, 1.0, 0.9999], ["Ga", 0.1677, 0.332, 0.0001], ["Ga", 0.3345, 0.6647, 0.0013], ["Ga", 0.333, 0.1663, 0.9991], ["Ga", 0.5048, 0.4956, 0.0002], ["Ga", 0.6691, 0.8329, 1.0], ["Ga", 0.4964, 0.9953, 0.0001], ["Ga", 0.6689, 0.3246, 0.9982], ["Ga", 0.8335, 0.6669, 0.0], ["Ga", 0.8331, 0.1603, 0.9993], ["N", 0.1682, 0.6651, 0.0151], ["N", 0.3331, 0.0, 0.0141], ["N", 0.169, 0.1675, 0.0148], ["N", 0.3363, 0.4979, 0.0139], ["N", 0.5013, 0.832, 0.0147], ["N", 0.5033, 0.3286, 0.014], ["N", 0.6671, 0.6657, 0.0147], ["N", 0.8369, 0.9981, 0.0142], ["N", 0.6665, 0.159, 0.0141], ["N", 0.8276, 0.4965, 0.0146], ["N", 0.0034, 0.8326, 0.0147], ["N", 0.9985, 0.3311, 0.014], ["Ga", 0.1671, 0.6669, 0.0587], ["Ga", 0.3334, 0.0005, 0.058], ["Ga", 0.1671, 0.1667, 0.0582], ["Ga", 0.3339, 0.4995, 0.058], ["Ga", 0.5008, 0.8337, 0.0583], ["Ga", 0.5007, 0.3325, 0.0577], ["Ga", 0.6668, 0.6667, 0.0581], ["Ga", 0.8339, 0.9999, 0.058], ["Ga", 0.6668, 0.1659, 0.0579], ["Ga", 0.8313, 0.4994, 0.0582], ["Ga", 0.0004, 0.8334, 0.0582], ["Ga", 0.9996, 0.3324, 0.0581], ["N", 0.0, 0.5, 0.0727], ["N", 0.1667, 0.8333, 0.0727], ["N", 0.0, 0.0, 0.0727], ["N", 0.1667, 0.3333, 0.0727], ["N", 0.3333, 0.6667, 0.0727], ["N", 0.3333, 0.1667, 0.0727], ["N", 0.5, 0.5, 0.0727], ["N", 0.6667, 0.8333, 0.0727], ["N", 0.5, 0.0, 0.0727], ["N", 0.6667, 0.3333, 0.0727], ["N", 0.8333, 0.6667, 0.0727], ["N", 0.8333, 0.1667, 0.0727], ["Ga", 0.0, 0.5, 0.1166], ["Ga", 0.1667, 0.8333, 0.1166], ["Ga", 0.0, 0.0, 0.1166], ["Ga", 0.1667, 0.3333, 0.1166], ["Ga", 0.3333, 0.6667, 0.1166], ["Ga", 0.3333, 0.1667, 0.1166], ["Ga", 0.5, 0.5, 0.1166], ["Ga", 0.6667, 0.8333, 0.1166], ["Ga", 0.5, 0.0, 0.1166], ["Ga", 0.6667, 0.3333, 0.1166], ["Ga", 0.8333, 0.6667, 0.1166], ["Ga", 0.8333, 0.1667, 0.1166], ["N", 0.1667, 0.6667, 0.131], ["N", 0.3333, 1.0, 0.131], ["N", 0.1667, 0.1667, 0.131], ["N", 0.3333, 0.5, 0.131], ["N", 0.5, 0.8333, 0.131], ["N", 0.5, 0.3333, 0.131], ["N", 0.6667, 0.6667, 0.131], ["N", 0.8333, 1.0, 0.131], ["N", 0.6667, 0.1667, 0.131], ["N", 0.8333, 0.5, 0.131], ["N", 0.0, 0.8333, 0.131], ["N", 1.0, 0.3333, 0.131], ["Ga", 0.1667, 0.6667, 0.1749], ["Ga", 0.3333, 1.0, 0.1749], ["Ga", 0.1667, 0.1667, 0.1749], ["Ga", 0.3333, 0.5, 0.1749], ["Ga", 0.5, 0.8333, 0.1749], ["Ga", 0.5, 0.3333, 0.1749], ["Ga", 0.6667, 0.6667, 0.1749], ["Ga", 0.8333, 1.0, 0.1749], ["Ga", 0.6667, 0.1667, 0.1749], ["Ga", 0.8333, 0.5, 0.1749], ["Ga", 0.0, 0.8333, 0.1749], ["Ga", 1.0, 0.3333, 0.1749], ["N", 0.0, 0.5, 0.1892], ["N", 0.1667, 0.8333, 0.1892], ["N", 0.0, 0.0, 0.1892], ["N", 0.1667, 0.3333, 0.1892], ["N", 0.3333, 0.6667, 0.1892], ["N", 0.3333, 0.1667, 0.1892], ["N", 0.5, 0.5, 0.1892], ["N", 0.6667, 0.8333, 0.1892], ["N", 0.5, 0.0, 0.1892], ["N", 0.6667, 0.3333, 0.1892], ["N", 0.8333, 0.6667, 0.1892], ["N", 0.8333, 0.1667, 0.1892], ["Ga", 0.0, 0.5, 0.2332], ["Ga", 0.1667, 0.8333, 0.2332], ["Ga", 0.0, 0.0, 0.2332], ["Ga", 0.1667, 0.3333, 0.2332], ["Ga", 0.3333, 0.6667, 0.2332], ["Ga", 0.3333, 0.1667, 0.2332], ["Ga", 0.5, 0.5, 0.2332], ["Ga", 0.6667, 0.8333, 0.2332], ["Ga", 0.5, 0.0, 0.2332], ["Ga", 0.6667, 0.3333, 0.2332], ["Ga", 0.8333, 0.6667, 0.2332], ["Ga", 0.8333, 0.1667, 0.2332], ["N", 0.1667, 0.6667, 0.2475], ["N", 0.3333, 1.0, 0.2475], ["N", 0.1667, 0.1667, 0.2475], ["N", 0.3333, 0.5, 0.2475], ["N", 0.5, 0.8333, 0.2475], ["N", 0.5, 0.3333, 0.2475], ["N", 0.6667, 0.6667, 0.2475], ["N", 0.8333, 1.0, 0.2475], ["N", 0.6667, 0.1667, 0.2475], ["N", 0.8333, 0.5, 0.2475], ["N", 0.0, 0.8333, 0.2475], ["N", 1.0, 0.3333, 0.2475], ["H", 0.3333, 1.0, 0.2704], ["H", 0.1667, 0.1667, 0.2704], ["H", 0.3333, 0.5, 0.2704], ["H", 0.5, 0.8333, 0.2704], ["H", 0.6667, 0.6667, 0.2704], ["H", 0.6667, 0.1667, 0.2704], ["H", 0.8333, 0.5, 0.2704], ["H", 0.0, 0.8333, 0.2704], ["H", 1.0, 0.3333, 0.2704], ["Tm", 0.0059, 0.6713, 0.934], ["Tm", 0.2225, 0.5275, 0.8756], ["O", 0.9733, 0.517, 0.6684], ["O", 0.9963, 0.7659, 0.7291], ["Tm", 0.6485, 0.0786, 0.929], ["O", 0.3098, 0.6582, 0.6699], ["O", 0.8061, 0.8683, 0.7267], ["O", 0.2053, 0.4289, 0.728], ["Tm", 0.5167, 0.3199, 0.9343], ["Tm", 0.0121, 0.9578, 0.7518], ["Tm", 0.785, 0.6496, 0.8706], ["O", 0.4742, 0.9984, 0.7845], ["O", 0.7782, 0.8176, 0.8436], ["Ta", 0.8507, 0.2906, 0.7699], ["Ta", 0.5234, 0.3525, 0.6957], ["O", 0.9891, 0.1287, 0.7228], ["O", 0.6471, 0.3177, 0.6701], ["O", 0.6259, 0.4319, 0.8907], ["Tm", 0.6607, 0.1659, 0.6998], ["O", 0.672, 0.7276, 0.9011], ["O", 0.496, 0.6957, 0.7227], ["O", 0.471, 0.9692, 0.9583], ["O", 0.9808, 0.1392, 0.8413], ["O", 0.0825, 0.3134, 0.8985], ["Ta", 0.8431, 0.0125, 0.6954], ["O", 0.4913, 0.2575, 0.8466], ["O", 0.6748, 0.832, 0.9587], ["O", 0.4883, 0.833, 0.9108], ["O", 0.5064, 0.199, 0.7251], ["O", 0.0635, 0.4797, 0.8437], ["O", 0.9787, 0.503, 0.9617], ["O", 0.6947, 0.2054, 0.8385], ["Tm", 0.2039, 0.2425, 0.7049], ["O", 0.1562, 0.8288, 0.6707], ["O", 0.7329, 0.0242, 0.8865], ["O", 0.0839, 0.0872, 0.7907], ["O", 0.8334, 0.166, 0.6727], ["O", 0.9336, 0.5156, 0.7837], ["O", 0.9371, 0.7586, 0.9019], ["Tm", 0.9966, 0.9446, 0.8272], ["O", 0.8367, 0.839, 0.786], ["Tm", 0.4283, 0.8213, 0.6978], ["Ta", 0.3292, 0.8097, 0.9326], ["Ta", 0.9266, 0.1528, 0.8794], ["O", 0.3504, 0.2233, 0.6726], ["O", 0.1863, 0.0208, 0.8538], ["O", 0.3303, 0.1826, 0.9579], ["Tm", 0.674, 0.6741, 0.7032], ["O", 0.952, 0.7265, 0.834], ["O", 0.6778, 0.2882, 0.784], ["O", 0.1416, 0.3299, 0.6699], ["Tm", 0.3797, 0.8008, 0.8141], ["O", 0.7726, 0.1009, 0.7748], ["O", 0.691, 0.8427, 0.6716], ["Ta", 0.5315, 0.1543, 0.8108], ["O", 0.9801, 0.0434, 0.9005], ["O", 0.0286, 0.344, 0.7825], ["O", 0.278, 0.3725, 0.8473], ["Tm", 0.1661, 0.1764, 0.9312], ["O", 0.2941, 0.929, 0.9032], ["Ta", 0.4379, 0.4075, 0.8675], ["Tm", 0.1297, 0.7045, 0.7602], ["O", 0.8335, 0.4834, 0.8568], ["O", 0.5497, 0.1638, 0.8988], ["O", 0.152, 0.3269, 0.9587], ["O", 0.5757, 0.801, 0.8069], ["O", 0.4247, 0.998, 0.8414], ["O", 0.1776, 0.9145, 0.774], ["Tm", 0.5117, 0.6535, 0.9353], ["O", 0.8517, 0.3099, 0.7281], ["O", 0.3492, 0.418, 0.7817], ["O", 0.1788, 0.6393, 0.9122], ["O", 0.0962, 0.6065, 0.7176], ["O", 0.4138, 0.1954, 0.7852], ["O", 0.1619, 0.714, 0.8099], ["Tm", 0.0404, 0.4086, 0.6985], ["O", 0.2194, 0.0818, 0.73], ["O", 0.8566, 0.695, 0.9596], ["O", 0.3816, 0.7064, 0.8545], ["O", 0.3953, 0.4955, 0.8987], ["Ta", 0.3385, 0.0402, 0.7522], ["O", 0.6557, 0.2811, 0.9574], ["Tm", 0.5982, 0.813, 0.868], ["O", 0.3488, 0.6772, 0.9594], ["Ta", 0.3464, 0.065, 0.8734], ["O", 0.1839, 0.8151, 0.959], ["O", 0.8474, 0.6793, 0.6727], ["O", 0.6883, 0.5318, 0.8031], ["Ta", 0.6985, 0.3064, 0.8727], ["O", 0.3144, 0.6641, 0.77], ["Ta", 0.0125, 0.6899, 0.6923], ["Tm", 0.5619, 0.4122, 0.7663], ["O", 0.6628, 0.9895, 0.7175], ["O", 0.022, 0.0103, 0.9589], ["Ta", 0.6798, 0.6947, 0.8069], ["O", 0.3434, 0.2258, 0.8955], ["O", 0.5406, 0.5075, 0.6706], ["O", 0.5631, 0.5757, 0.8467], ["O", 0.5203, 0.4909, 0.9588], ["Ta", 0.9853, 0.5767, 0.8238], ["Tm", 0.9897, 0.3492, 0.9388], ["Tm", 0.6616, 0.8866, 0.7598], ["O", 0.3329, 0.8872, 0.7321], ["Ta", 0.3652, 0.5441, 0.751], ["O", 0.4114, 0.3877, 0.7253], ["Tm", 0.8531, 0.8562, 0.9316], ["Tm", 0.153, 0.2862, 0.8063], ["O", 0.5101, 0.0049, 0.6706], ["O", 0.8303, 0.2838, 0.8977], ["O", 0.673, 0.4885, 0.7214], ["O", 0.9826, 0.0118, 0.6706], ["O", 0.5816, 0.632, 0.7665], ["O", 0.8322, 0.1586, 0.957]]}, "definitions": "The barrier for holes is the channel's valence edge less the insulator's, and that for electrons is the insulator's conduction edge less the channel's. By our own rule, the glass's valence edge passes over one filled level for every 20 anions, which in oxides usually puts it 0.2 to 0.7 eV under the highest, and with nitrogen can put it further. Its conduction edge passes over up to as many empty levels that are spread over fewer than ten atoms.", "run_times": ["r²SCAN and HSE06 on the channel's crystal in our DFT code (4 atoms): 11 s on 16 vCPUs (Intel Xeon).", "melt, quench and vibrations of the glass with PET-MAD, 6 runs (99 atoms): 1,842 to 2,835 s each on 4 vCPUs (AMD EPYC).", "r²SCAN relaxation of the glass in our DFT code, 6 runs (99 atoms): 150 to 745 s each on 16 vCPUs (AMD EPYC, Intel Xeon).", "levels of the glass in our DFT code, once with HSE06 and twice with dielectric-dependent PBE0, 6 runs (99 atoms): 195 to 895 s each on 16 vCPUs (AMD EPYC, Intel Xeon).", "melt and quench of the insulator on the channel with PET-MAD, 10 runs (281 atoms): 916 to 1,679 s each on 16 vCPUs (AMD EPYC, Intel Xeon).", "r²SCAN relaxation of the stack in our DFT code, 10 runs (371 atoms): 413 to 1,656 s each on 16 vCPUs (Intel Xeon)."]}